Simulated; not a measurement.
{"material": "PtGe on AlGaN₂(0001)", "family": "contacts to nitride semiconductors", "design": {"semiconductor": "AlGaN2", "face": "(0001)", "contact": "PtGe"}, "name": "PtGe on AlGaN₂(0001)", "semiconductor": "AlGaN2", "semiconductor_face": "(0001)", "contact": "PtGe", "contact_structure": "MnP type", "contact_space_group": "Pnma", "spin": "none, so any magnetic order is left out", "terminating_element": null, "segregated_element": null, "method": "Periodic cells of alternating semiconductor and contact, each with two interfaces and its own orientation of the contact, which takes the strain. The learned potential PET-MAD chose each cell's endings and arrangement. Our DFT code then relaxed all but the semiconductor's middle in r²SCAN (PAW, 480 eV). A barrier joins r²SCAN's Fermi level to the bulk's HSE06 band edges through the electrostatic potential in that middle, with spin–orbit coupling in the valence edge. It is the named face's, and the interface energy is the mean of that face's and the opposite one's. The interface energy is against the bulk semiconductor and the strained contact, whose strain energy is the learned potential's, at the chemical potentials given, which are in the middle of any range that is left free, and against the pure element for any added atoms. That with no reservoir has each cell at the potentials that favour it least, of those that the two crystals allow with the difference between the two mixed elements held as given. A relaxation has settled once its forces are under 0.12 eV/Å and the next step promises under 0.03 eV, or once they are under 0.35 eV/Å and two steps have gained under 0.03 eV.", "check_against_measurements": {"summary": "This method failed its comparison with measurements on such contacts. Against published electron barriers of 13 contacts on GaN and AlN, it was 1.16 eV off (root mean square), though studies of n-type and p-type layers differ by more than that among themselves. Within one study, the difference between two contacts was 1.00 eV off, which is worse than the 0.42 eV of predicting none. AlGaN₂, BN, most compounds and interface energies are unchecked. That comparison came before the search was made to favour stoichiometric faces, and a rerun of most of its cases was still worse than predicting none. The calculated gaps of GaN and AlN are 3.15 and 5.61 eV, against a measured 3.43 (Liu et al., MRS Proceedings) and 6.02 (Physical Review B 82, 075208, 2010). So these values are this method's, and aren't known to be a real contact's.", "properties": {}}, "notes": ["across this face the ordered alloy is a stack of pure planes, and each face is tried with only three of its four endings, so which parent compound's layer the contact meets, and a surplus of up to a plane, needn't be a preference", "on this polar face the barrier is rough, as the potential's slope in the semiconductor's middle is followed in a straight line to the face", "every interface is clean and at 0 K; the search lets the outer 3 to 4 Å of each crystal mix, which for a reactive metal can take up most or all of the contact, as that may be only 11 Å thick", "the search is short and can miss the lowest arrangement, and the barriers have no image lowering or band bending", "the k-mesh is shifted to leave out the zone's centre, so states at a band's very edge aren't sampled; a negative barrier means that the Fermi level lies in the band, and its size is rough", "VASP supplied the band edges' small steps from the k-mesh to the true extrema, and the spin–orbit shift", "the two mixed elements' chemical potentials differ as the energies of formation of AlN and GaN do, or as nearly as the contact allows", "in choosing the cells, any more or less N than a stoichiometric face has was priced at whichever end of the semiconductor's range of chemical potentials favours it least", "AlGaN₂ is an ordered crystal, which stands for the alloy with equal parts", "the search could add or remove outer atoms, so the element that meets the contact needn't be the one that usually ends this face"], "electron_barrier_eV": 2.24, "hole_barrier_eV": 1.94, "hse06_band_gap_eV": 4.18, "interface_energy_J_per_m2": 1.42, "interface_energy_with_no_reservoir_J_per_m2": 1.42, "values_are": "means over the cells", "cells_without_a_result": 0, "barrier_standard_error_eV": 0.19, "barrier_standard_error_is": "from the 0.27 eV by which such a contact's cells usually scatter", "chemical_potentials_against_the_elements_eV": {"Al": -2.6, "Ga": -0.65, "N": -0.65, "Pt": -0.47, "Ge": -0.47}, "cells": [{"contact_face": "(010)", "contact_strains_percent": [2.7, -5.6], "area_angstrom2": 34.3, "formula": "Al16Ga20Ge14N36Pt14", "electron_barrier_eV": 2.11, "hole_barrier_eV": 2.07, "interface_energy_J_per_m2": 1.24, "rough_electron_barrier_at_the_opposite_face_eV": 1.75, "k_mesh": [6, 4, 1], "largest_force_eV_per_angstrom": 0.099, "relaxation_settled": true, "thickest_mixed_layer_angstrom": 0.0, "contact_atoms": 28, "contact_atoms_over_3.6_angstrom_from_the_semiconductors": 20, "structure_from_the_learned_potential": {"lattice_angstrom": [[0.0, 5.448, 0.0], [-6.291, 0.0, 0.0], [1.586, -1.019, 36.975]], "species": ["Ge", "Ge", "Pt", "Pt", "Pt", "Pt", "Ge", "Ge", "N", "N", "N", "N", "Ga", "Ga", "Ga", "Ga", "N", "N", "N", "N", "Al", "Al", "Al", "Al", "N", "N", "N", "N", "Ga", "Ga", "Ga", "Ga", "N", "N", "N", "N", "Al", "Al", "Al", "Al", "N", "N", "N", "N", "Ga", "Ga", "Ga", "Ga", "N", "N", "N", "N", "Al", "Al", "Al", "Al", "N", "N", "N", "N", "Ga", "Ga", "Ga", "Ga", "N", "N", "N", "N", "Al", "Al", "Al", "Al", "N", "N", "N", "N", "Ga", "Ga", "Ga", "Ga", "Ge", "Ge", "Pt", "Pt", "Pt", "Pt", "Ge", "Ge", "Pt", "Pt", "Ge", "Ge", "Pt", "Ge", "Ge", "Pt", "Pt", "Pt", "Ge", "Ge"], "cartesian_positions_angstrom": [[-2.973, 1.034, -14.432], [-4.889, 3.757, -14.431], [-0.625, 2.01, -14.215], [-0.948, 4.734, -14.216], [-4.28, 2.184, -12.639], [-3.585, 4.907, -12.639], [-1.945, 3.043, -12.397], [-5.919, 0.319, -12.396], [-1.571, 2.755, -10.546], [-0.002, 0.031, -10.546], [-4.727, 2.701, -10.486], [-3.137, 5.425, -10.488], [-4.699, 4.513, -9.865], [-3.164, 1.789, -9.865], [0.004, 1.852, -9.85], [-1.576, 4.576, -9.85], [-0.012, 1.814, -7.904], [-1.561, 4.539, -7.904], [-3.137, 1.815, -7.901], [-4.726, 4.539, -7.9], [-4.718, 2.722, -7.322], [-3.146, 5.446, -7.322], [0.003, -0.0, -7.31], [-1.576, 2.724, -7.31], [-3.146, 5.447, -5.433], [-4.72, 2.723, -5.434], [-0.001, 0.002, -5.428], [-1.574, 2.726, -5.428], [-4.718, 4.539, -4.758], [-6.291, 1.818, -4.756], [-1.574, 4.542, -4.756], [-3.147, 1.816, -4.758], [-4.718, 4.54, -2.798], [-6.291, 1.816, -2.798], [-1.573, 4.54, -2.798], [-3.145, 1.816, -2.798], [-3.145, 5.448, -2.226], [-4.718, 2.724, -2.226], [0.0, 0.0, -2.226], [-1.573, 2.724, -2.226], [-3.145, 5.448, -0.334], [-4.718, 2.724, -0.334], [0.0, 0.0, -0.334], [-1.573, 2.724, -0.334], [-4.718, 4.54, 0.334], [-6.291, 1.816, 0.334], [-1.573, 4.54, 0.334], [-3.145, 1.816, 0.334], [-4.718, 4.54, 2.3], [-6.291, 1.816, 2.3], [-1.573, 4.54, 2.3], [-3.145, 1.816, 2.3], [-3.145, 5.448, 2.872], [-4.718, 2.724, 2.872], [0.0, 0.0, 2.872], [-1.573, 2.724, 2.872], [-3.15, 5.448, 4.769], [-4.72, 2.726, 4.771], [-0.0, 0.002, 4.771], [-1.57, 2.724, 4.769], [-4.722, 4.541, 5.431], [-6.289, 1.817, 5.431], [-1.575, 4.541, 5.421], [-3.145, 1.817, 5.421], [-3.14, 1.817, 7.385], [-1.578, 4.541, 7.385], [-4.726, 4.54, 7.41], [-6.283, 1.816, 7.41], [-3.144, 0.006, 7.952], [-1.575, 2.73, 7.952], [-4.701, 2.72, 7.96], [-0.018, 5.444, 7.96], [-1.566, 2.73, 9.846], [-3.156, 0.006, 9.846], [-0.047, 5.446, 9.879], [-4.674, 2.722, 9.88], [-4.745, 4.551, 10.472], [-6.267, 1.827, 10.472], [-1.615, 4.53, 10.589], [-3.106, 1.806, 10.59], [-4.396, 4.994, 12.88], [-0.304, 2.27, 12.887], [-2.618, 1.308, 13.088], [-2.086, 4.033, 13.088], [-5.747, 3.843, 14.796], [-5.241, 1.119, 14.799], [-1.282, 0.126, 14.855], [-3.414, 2.85, 14.856], [-2.605, 1.195, 16.745], [-2.092, 3.919, 16.746], [-0.182, 2.263, 16.765], [-4.512, 4.986, 16.764], [-5.281, 1.108, 18.744], [-1.325, 5.507, 18.656], [-3.368, 2.781, 18.657], [-5.704, 3.832, 18.741], [-2.536, 1.212, 20.546], [-2.156, 3.936, 20.543], [-0.172, 2.273, 20.729], [-4.517, 4.996, 20.727]]}, "structure_relaxed_in_r2scan": {"lattice_angstrom": [[0.0, 5.448, 0.0], [-6.291, 0.0, 0.0], [1.581, -0.854, 36.658]], "species": ["Ge", "Ge", "Pt", "Pt", "Pt", "Pt", "Ge", "Ge", "N", "N", "N", "N", "Ga", "Ga", "Ga", "Ga", "N", "N", "N", "N", "Al", "Al", "Al", "Al", "N", "N", "N", "N", "Ga", "Ga", "Ga", "Ga", "N", "N", "N", "N", "Al", "Al", "Al", "Al", "N", "N", "N", "N", "Ga", "Ga", "Ga", "Ga", "N", "N", "N", "N", "Al", "Al", "Al", "Al", "N", "N", "N", "N", "Ga", "Ga", "Ga", "Ga", "N", "N", "N", "N", "Al", "Al", "Al", "Al", "N", "N", "N", "N", "Ga", "Ga", "Ga", "Ga", "Ge", "Ge", "Pt", "Pt", "Pt", "Pt", "Ge", "Ge", "Pt", "Pt", "Ge", "Ge", "Pt", "Ge", "Ge", "Pt", "Pt", "Pt", "Ge", "Ge"], "cartesian_positions_angstrom": [[-2.941, 1.026, -14.39], [-4.924, 3.749, -14.39], [-0.524, 2.035, -14.161], [-1.049, 4.76, -14.161], [-4.225, 2.152, -12.597], [-3.639, 4.876, -12.597], [-1.948, 3.041, -12.398], [-5.916, 0.316, -12.399], [-1.573, 2.761, -10.542], [-0.0, 0.037, -10.543], [-4.726, 2.7, -10.453], [-3.137, 5.424, -10.453], [-4.703, 4.516, -9.863], [-3.161, 1.792, -9.863], [-0.001, 1.853, -9.849], [-1.572, 4.578, -9.849], [-0.015, 1.814, -7.894], [-1.558, 4.538, -7.894], [-3.133, 1.816, -7.888], [-4.73, 4.54, -7.888], [-4.718, 2.722, -7.325], [-3.146, 5.447, -7.325], [0.002, 0.001, -7.305], [-1.575, 2.725, -7.305], [-3.144, 5.447, -5.429], [-4.719, 2.723, -5.429], [-0.0, 0.003, -5.418], [-1.572, 2.727, -5.418], [-4.717, 4.539, -4.76], [-6.29, 1.819, -4.756], [-1.574, 4.543, -4.756], [-3.147, 1.815, -4.76], [-4.718, 4.54, -2.798], [-6.291, 1.816, -2.798], [-1.573, 4.54, -2.798], [-3.145, 1.816, -2.798], [-3.145, 5.448, -2.226], [-4.718, 2.724, -2.226], [0.0, 0.0, -2.226], [-1.573, 2.724, -2.226], [-3.145, 5.448, -0.334], [-4.718, 2.724, -0.334], [0.0, 0.0, -0.334], [-1.573, 2.724, -0.334], [-4.718, 4.54, 0.334], [-6.291, 1.816, 0.334], [-1.573, 4.54, 0.334], [-3.145, 1.816, 0.334], [-4.718, 4.54, 2.3], [-6.291, 1.816, 2.3], [-1.573, 4.54, 2.3], [-3.145, 1.816, 2.3], [-3.145, 5.448, 2.872], [-4.718, 2.724, 2.872], [0.0, 0.0, 2.872], [-1.573, 2.724, 2.872], [-3.148, 5.444, 4.765], [-4.718, 2.721, 4.766], [0.002, -0.003, 4.766], [-1.568, 2.719, 4.765], [-4.719, 4.535, 5.435], [-6.287, 1.811, 5.435], [-1.573, 4.537, 5.424], [-3.143, 1.813, 5.425], [-3.139, 1.808, 7.381], [-1.574, 4.534, 7.38], [-4.723, 4.529, 7.403], [-6.283, 1.805, 7.403], [-3.142, -0.004, 7.96], [-1.572, 2.722, 7.96], [-4.702, 2.71, 7.973], [-0.012, 5.434, 7.974], [-1.566, 2.723, 9.842], [-3.147, -0.0, 9.842], [-0.034, 5.433, 9.882], [-4.678, 2.708, 9.881], [-4.73, 4.538, 10.498], [-6.273, 1.815, 10.498], [-1.609, 4.525, 10.594], [-3.104, 1.801, 10.594], [-4.369, 4.97, 12.879], [-0.339, 2.247, 12.88], [-2.68, 1.326, 13.087], [-2.028, 4.051, 13.088], [-5.779, 3.892, 14.746], [-5.218, 1.168, 14.746], [-1.266, 0.199, 14.822], [-3.439, 2.922, 14.824], [-2.708, 1.219, 16.662], [-1.996, 3.943, 16.661], [-0.198, 2.252, 16.7], [-4.505, 4.977, 16.7], [-5.154, 1.248, 18.614], [-1.319, 5.675, 18.528], [-3.383, 2.952, 18.528], [-5.839, 3.972, 18.614], [-2.729, 1.219, 20.383], [-1.973, 3.943, 20.386], [-0.212, 2.232, 20.51], [-4.49, 4.957, 20.51]]}}, {"contact_face": "(100)", "contact_strains_percent": [2.7, -2.2], "area_angstrom2": 68.5, "formula": "Al32Ga40Ge30N72Pt30", "electron_barrier_eV": 2.37, "hole_barrier_eV": 1.81, "interface_energy_J_per_m2": 1.61, "rough_electron_barrier_at_the_opposite_face_eV": 1.57, "k_mesh": [4, 4, 1], "largest_force_eV_per_angstrom": 0.101, "relaxation_settled": true, "thickest_mixed_layer_angstrom": 0.0, "contact_atoms": 60, "contact_atoms_over_3.6_angstrom_from_the_semiconductors": 42, "structure_from_the_learned_potential": {"lattice_angstrom": [[6.291, 0.0, 0.0], [0.0, 10.896, 0.0], [-3.116, 4.14, 38.236]], "species": ["Ge", "Ge", "Ge", "Pt", "Pt", "Pt", "Pt", "Pt", "Pt", "Ge", "Ge", "Ge", "Ge", "Ge", "Ge", "N", "N", "N", "N", "N", "N", "N", "N", "Ga", "Ga", "Ga", "Ga", "Ga", "Ga", "Ga", "Ga", "N", "N", "N", "N", "N", "N", "N", "N", "Al", "Al", "Al", "Al", "Al", "Al", "Al", "Al", "N", "N", "N", "N", "N", "N", "N", "N", "Ga", "Ga", "Ga", "Ga", "Ga", "Ga", "Ga", "Ga", "N", "N", "N", "N", "N", "N", "N", "N", "Al", "Al", "Al", "Al", "Al", "Al", "Al", "Al", "N", "N", "N", "N", "N", "N", "N", "N", "Ga", "Ga", "Ga", "Ga", "Ga", "Ga", "Ga", "Ga", "N", "N", "N", "N", "N", "N", "N", "N", "Al", "Al", "Al", "Al", "Al", "Al", "Al", "Al", "N", "N", "N", "N", "N", "N", "N", "N", "Ga", "Ga", "Ga", "Ga", "Ga", "Ga", "Ga", "Ga", "N", "N", "N", "N", "N", "N", "N", "N", "Al", "Al", "Al", "Al", "Al", "Al", "Al", "Al", "N", "N", "N", "N", "N", "N", "N", "N", "Ga", "Ga", "Ga", "Ga", "Ga", "Ga", "Ga", "Ga", "Pt", "Pt", "Pt", "Pt", "Pt", "Pt", "Ge", "Ge", "Ge", "Ge", "Ge", "Ge", "Pt", "Pt", "Pt", "Pt", "Pt", "Pt", "Ge", "Ge", "Ge", "Ge", "Ge", "Ge", "Pt", "Pt", "Pt", "Pt", "Pt", "Pt", "Ge", "Ge", "Ge", "Ge", "Ge", "Ge", "Pt", "Pt", "Pt", "Pt", "Pt", "Pt", "Ge", "Ge", "Ge"], "cartesian_positions_angstrom": [[0.353, 7.371, -15.29], [6.341, 10.709, -15.057], [0.019, 3.876, -15.264], [2.088, 0.813, -13.862], [2.893, 7.545, -13.94], [5.954, 2.062, -13.782], [5.149, 5.814, -14.162], [2.812, 4.982, -12.699], [6.111, 10.39, -12.684], [4.407, 3.138, -12.412], [1.61, 2.818, -12.476], [3.752, 0.071, -12.422], [4.812, 8.199, -12.504], [1.264, 8.384, -12.392], [0.5, 5.799, -12.396], [4.684, 2.78, -10.544], [3.244, 0.01, -10.555], [1.535, 2.689, -10.553], [4.69, 8.124, -10.555], [6.295, 10.848, -10.499], [0.036, 5.472, -10.534], [1.572, 8.22, -10.497], [3.121, 5.416, -10.491], [6.249, 1.77, -9.923], [3.134, 1.826, -9.849], [1.61, 10.046, -9.866], [4.713, 4.603, -9.848], [1.583, 4.52, -9.821], [3.119, 7.22, -9.894], [4.764, 9.945, -9.806], [6.287, 7.283, -9.819], [6.276, 1.815, -7.942], [3.144, 1.821, -7.916], [1.595, 10.0, -7.909], [4.719, 9.97, -7.876], [4.73, 4.55, -7.903], [1.564, 4.527, -7.885], [6.29, 7.266, -7.891], [3.141, 7.266, -7.922], [3.144, 5.451, -7.32], [6.3, 0.002, -7.323], [1.556, 2.714, -7.318], [4.723, 2.73, -7.323], [3.153, 0.003, -7.303], [1.581, 8.182, -7.316], [0.003, 5.446, -7.294], [4.708, 8.16, -7.296], [0.002, 0.004, -5.439], [3.148, 0.002, -5.425], [1.568, 2.719, -5.438], [0.001, 5.452, -5.421], [4.717, 2.728, -5.439], [3.145, 5.446, -5.435], [1.574, 8.177, -5.433], [4.714, 8.169, -5.421], [4.722, 9.989, -4.753], [1.572, 9.991, -4.754], [-0.004, 1.816, -4.753], [4.718, 4.544, -4.754], [3.145, 1.819, -4.753], [1.574, 4.539, -4.754], [0.003, 7.268, -4.75], [3.141, 7.261, -4.751], [4.718, 9.988, -2.798], [1.573, 9.988, -2.798], [0.0, 1.816, -2.798], [4.718, 4.54, -2.798], [3.145, 1.816, -2.798], [1.573, 4.54, -2.798], [0.0, 7.264, -2.798], [3.145, 7.264, -2.798], [0.0, 0.0, -2.226], [3.145, 0.0, -2.226], [1.573, 2.724, -2.226], [0.0, 5.448, -2.226], [4.718, 2.724, -2.226], [3.145, 5.448, -2.226], [1.573, 8.172, -2.226], [4.718, 8.172, -2.226], [0.0, 0.0, -0.334], [3.145, 0.0, -0.334], [1.573, 2.724, -0.334], [0.0, 5.448, -0.334], [4.718, 2.724, -0.334], [3.145, 5.448, -0.334], [1.573, 8.172, -0.334], [4.718, 8.172, -0.334], [4.718, 9.988, 0.334], [1.573, 9.988, 0.334], [0.0, 1.816, 0.334], [4.718, 4.54, 0.334], [3.145, 1.816, 0.334], [1.573, 4.54, 0.334], [0.0, 7.264, 0.334], [3.145, 7.264, 0.334], [4.718, 9.988, 2.3], [1.573, 9.988, 2.3], [0.0, 1.816, 2.3], [4.718, 4.54, 2.3], [3.145, 1.816, 2.3], [1.573, 4.54, 2.3], [0.0, 7.264, 2.3], [3.145, 7.264, 2.3], [0.0, 0.0, 2.872], [3.145, 0.0, 2.872], [1.573, 2.724, 2.872], [0.0, 5.448, 2.872], [4.718, 2.724, 2.872], [3.145, 5.448, 2.872], [1.573, 8.172, 2.872], [4.718, 8.172, 2.872], [-0.002, -0.002, 4.771], [3.147, 0.002, 4.767], [1.573, 2.729, 4.768], [-0.004, 5.453, 4.769], [4.712, 2.723, 4.766], [3.149, 5.449, 4.768], [1.574, 8.168, 4.771], [4.712, 8.173, 4.768], [4.715, 9.986, 5.432], [1.577, 9.987, 5.422], [-0.002, 1.82, 5.418], [4.718, 4.536, 5.429], [3.142, 1.815, 5.431], [1.574, 4.548, 5.422], [-0.006, 7.27, 5.43], [3.147, 7.262, 5.438], [6.278, 7.279, 7.398], [1.584, 9.982, 7.385], [-0.004, 1.82, 7.379], [1.578, 4.552, 7.388], [4.718, 9.988, 7.405], [4.722, 4.527, 7.395], [3.137, 1.814, 7.405], [3.153, 7.257, 7.416], [1.571, 8.168, 7.958], [0.014, 0.003, 7.931], [1.56, 2.739, 7.94], [6.289, 5.458, 7.944], [4.712, 8.18, 7.999], [3.159, 5.435, 7.97], [3.145, 10.893, 7.973], [4.718, 2.712, 7.972], [0.049, -0.003, 9.808], [6.28, 5.471, 9.822], [1.564, 8.152, 9.854], [1.533, 2.779, 9.841], [3.146, 0.01, 9.898], [4.705, 2.679, 9.883], [4.682, 8.205, 9.945], [3.194, 5.411, 9.888], [3.102, 7.226, 10.54], [3.084, 1.837, 10.505], [4.768, 10.065, 10.544], [4.779, 4.494, 10.554], [1.574, 9.965, 10.545], [1.548, 4.592, 10.568], [6.296, 7.252, 10.599], [0.004, 1.787, 10.6], [1.607, 2.273, 12.722], [5.58, 0.497, 12.819], [5.558, 4.185, 12.927], [1.668, 6.065, 12.717], [1.69, 9.618, 12.993], [5.643, 7.763, 12.98], [4.044, 2.332, 13.315], [4.034, 5.984, 13.36], [4.113, 9.599, 13.528], [1.29, 4.184, 14.398], [1.248, 0.598, 14.492], [1.255, 7.764, 14.58], [2.781, 2.413, 15.564], [2.755, 5.941, 15.598], [2.709, 9.63, 15.68], [5.206, 0.556, 15.651], [5.188, 4.178, 15.728], [5.175, 7.815, 15.744], [0.244, 9.635, 16.703], [0.281, 2.39, 16.673], [0.272, 5.971, 16.7], [3.392, 0.609, 17.335], [3.376, 4.202, 17.439], [3.357, 7.76, 17.401], [2.018, 9.664, 18.443], [1.99, 2.357, 18.507], [1.972, 6.035, 18.574], [5.827, 0.625, 18.499], [5.753, 4.248, 18.563], [5.787, 7.722, 18.558], [4.486, 9.63, 19.423], [4.422, 2.362, 19.625], [4.346, 5.988, 19.748], [1.3, 0.509, 20.307], [1.196, 4.172, 20.286], [1.257, 7.858, 20.349], [2.798, 9.652, 21.186], [2.583, 2.39, 21.41], [2.481, 5.902, 21.557], [5.335, 0.219, 21.359], [5.096, 4.064, 21.473], [5.206, 7.882, 21.443], [-0.162, 9.348, 23.123], [0.227, 2.262, 22.437], [0.137, 5.963, 22.505]]}, "structure_relaxed_in_r2scan": {"lattice_angstrom": [[6.291, 0.0, 0.0], [0.0, 10.896, 0.0], [-3.066, 4.242, 38.246]], "species": ["Ge", "Ge", "Ge", "Pt", "Pt", "Pt", "Pt", "Pt", "Pt", "Ge", "Ge", "Ge", "Ge", "Ge", "Ge", "N", "N", "N", "N", "N", "N", "N", "N", "Ga", "Ga", "Ga", "Ga", "Ga", "Ga", "Ga", "Ga", "N", "N", "N", "N", "N", "N", "N", "N", "Al", "Al", "Al", "Al", "Al", "Al", "Al", "Al", "N", "N", "N", "N", "N", "N", "N", "N", "Ga", "Ga", "Ga", "Ga", "Ga", "Ga", "Ga", "Ga", "N", "N", "N", "N", "N", "N", "N", "N", "Al", "Al", "Al", "Al", "Al", "Al", "Al", "Al", "N", "N", "N", "N", "N", "N", "N", "N", "Ga", "Ga", "Ga", "Ga", "Ga", "Ga", "Ga", "Ga", "N", "N", "N", "N", "N", "N", "N", "N", "Al", "Al", "Al", "Al", "Al", "Al", "Al", "Al", "N", "N", "N", "N", "N", "N", "N", "N", "Ga", "Ga", "Ga", "Ga", "Ga", "Ga", "Ga", "Ga", "N", "N", "N", "N", "N", "N", "N", "N", "Al", "Al", "Al", "Al", "Al", "Al", "Al", "Al", "N", "N", "N", "N", "N", "N", "N", "N", "Ga", "Ga", "Ga", "Ga", "Ga", "Ga", "Ga", "Ga", "Pt", "Pt", "Pt", "Pt", "Pt", "Pt", "Ge", "Ge", "Ge", "Ge", "Ge", "Ge", "Pt", "Pt", "Pt", "Pt", "Pt", "Pt", "Ge", "Ge", "Ge", "Ge", "Ge", "Ge", "Pt", "Pt", "Pt", "Pt", "Pt", "Pt", "Ge", "Ge", "Ge", "Ge", "Ge", "Ge", "Pt", "Pt", "Pt", "Pt", "Pt", "Pt", "Ge", "Ge", "Ge"], "cartesian_positions_angstrom": [[0.181, 7.303, -15.375], [6.327, 10.676, -15.023], [-0.0, 3.758, -15.277], [2.073, 0.779, -13.869], [2.958, 7.471, -13.886], [5.92, 1.983, -13.742], [5.133, 5.614, -14.217], [2.775, 4.964, -12.706], [6.136, 10.321, -12.656], [4.373, 3.13, -12.428], [1.594, 2.774, -12.501], [3.76, 0.034, -12.447], [4.823, 8.174, -12.473], [1.255, 8.283, -12.384], [0.441, 5.857, -12.404], [4.67, 2.808, -10.53], [3.26, 0.022, -10.541], [1.526, 2.689, -10.543], [4.7, 8.133, -10.512], [6.308, 10.858, -10.463], [0.034, 5.488, -10.506], [1.578, 8.226, -10.461], [3.119, 5.432, -10.464], [6.234, 1.786, -9.943], [3.128, 1.834, -9.861], [1.624, 10.054, -9.879], [4.712, 4.62, -9.854], [1.58, 4.524, -9.846], [3.122, 7.23, -9.887], [4.772, 9.957, -9.807], [6.297, 7.289, -9.799], [6.273, 1.821, -7.937], [3.141, 1.822, -7.91], [1.6, 10.007, -7.898], [4.724, 9.975, -7.864], [4.729, 4.556, -7.889], [1.564, 4.529, -7.883], [6.294, 7.274, -7.864], [3.144, 7.267, -7.897], [3.142, 5.452, -7.325], [6.303, 0.01, -7.335], [1.553, 2.718, -7.327], [4.721, 2.736, -7.332], [3.157, 0.006, -7.308], [1.588, 8.19, -7.316], [0.005, 5.449, -7.301], [4.708, 8.166, -7.294], [0.005, 0.006, -5.434], [3.152, 0.009, -5.42], [1.569, 2.721, -5.432], [0.002, 5.452, -5.414], [4.717, 2.728, -5.434], [3.144, 5.45, -5.428], [1.575, 8.181, -5.422], [4.717, 8.172, -5.409], [4.725, 9.993, -4.759], [1.576, 9.996, -4.759], [-0.003, 1.818, -4.761], [4.717, 4.543, -4.76], [3.146, 1.823, -4.759], [1.574, 4.538, -4.76], [0.004, 7.269, -4.755], [3.143, 7.264, -4.755], [4.718, 9.988, -2.798], [1.573, 9.988, -2.798], [0.0, 1.816, -2.798], [4.718, 4.54, -2.798], [3.145, 1.816, -2.798], [1.573, 4.54, -2.798], [0.0, 7.264, -2.798], [3.145, 7.264, -2.798], [0.0, 0.0, -2.226], [3.145, 0.0, -2.226], [1.573, 2.724, -2.226], [0.0, 5.448, -2.226], [4.718, 2.724, -2.226], [3.145, 5.448, -2.226], [1.573, 8.172, -2.226], [4.718, 8.172, -2.226], [0.0, 0.0, -0.334], [3.145, 0.0, -0.334], [1.573, 2.724, -0.334], [0.0, 5.448, -0.334], [4.718, 2.724, -0.334], [3.145, 5.448, -0.334], [1.573, 8.172, -0.334], [4.718, 8.172, -0.334], [4.718, 9.988, 0.334], [1.573, 9.988, 0.334], [0.0, 1.816, 0.334], [4.718, 4.54, 0.334], [3.145, 1.816, 0.334], [1.573, 4.54, 0.334], [0.0, 7.264, 0.334], [3.145, 7.264, 0.334], [4.718, 9.988, 2.3], [1.573, 9.988, 2.3], [0.0, 1.816, 2.3], [4.718, 4.54, 2.3], [3.145, 1.816, 2.3], [1.573, 4.54, 2.3], [0.0, 7.264, 2.3], [3.145, 7.264, 2.3], [0.0, 0.0, 2.872], [3.145, 0.0, 2.872], [1.573, 2.724, 2.872], [0.0, 5.448, 2.872], [4.718, 2.724, 2.872], [3.145, 5.448, 2.872], [1.573, 8.172, 2.872], [4.718, 8.172, 2.872], [0.0, -0.01, 4.765], [3.151, -0.004, 4.762], [1.576, 2.72, 4.759], [0.002, 5.449, 4.761], [4.718, 2.716, 4.756], [3.153, 5.447, 4.759], [1.579, 8.163, 4.766], [4.718, 8.17, 4.761], [4.717, 9.978, 5.444], [1.581, 9.981, 5.43], [0.0, 1.811, 5.423], [4.723, 4.53, 5.427], [3.148, 1.809, 5.434], [1.579, 4.54, 5.422], [-0.003, 7.266, 5.437], [3.155, 7.258, 5.444], [6.286, 7.268, 7.394], [1.589, 9.973, 7.382], [0.003, 1.803, 7.373], [1.585, 4.539, 7.369], [4.716, 9.971, 7.41], [4.732, 4.514, 7.376], [3.144, 1.804, 7.392], [3.164, 7.244, 7.407], [1.583, 8.155, 7.966], [0.013, -0.013, 7.946], [1.566, 2.727, 7.946], [6.298, 5.442, 7.947], [4.72, 8.162, 8.031], [3.167, 5.418, 7.974], [3.146, 10.888, 7.991], [4.725, 2.701, 7.979], [0.04, -0.026, 9.812], [6.295, 5.455, 9.808], [1.589, 8.142, 9.842], [1.54, 2.76, 9.83], [3.142, 0.007, 9.903], [4.718, 2.665, 9.872], [4.694, 8.177, 9.981], [3.205, 5.38, 9.863], [3.098, 7.18, 10.584], [3.097, 1.835, 10.531], [4.752, 10.052, 10.575], [4.787, 4.485, 10.56], [1.569, 9.947, 10.56], [1.561, 4.574, 10.593], [6.341, 7.221, 10.611], [0.009, 1.775, 10.612], [1.597, 2.397, 12.723], [5.595, 0.554, 12.829], [5.573, 4.243, 12.922], [1.664, 6.116, 12.68], [1.691, 9.6, 12.999], [5.643, 7.847, 12.979], [4.057, 2.394, 13.268], [4.046, 6.04, 13.369], [4.125, 9.671, 13.584], [1.273, 4.238, 14.4], [1.244, 0.626, 14.417], [1.233, 7.764, 14.583], [2.788, 2.415, 15.483], [2.739, 5.951, 15.552], [2.671, 9.66, 15.664], [5.181, 0.534, 15.649], [5.176, 4.165, 15.715], [5.109, 7.836, 15.736], [0.218, 9.634, 16.67], [0.263, 2.375, 16.644], [0.201, 5.981, 16.662], [3.393, 0.603, 17.334], [3.347, 4.164, 17.394], [3.31, 7.765, 17.39], [1.985, 9.661, 18.401], [1.977, 2.312, 18.453], [1.918, 5.983, 18.47], [5.829, 0.652, 18.52], [5.706, 4.222, 18.58], [5.777, 7.748, 18.55], [4.488, 9.649, 19.454], [4.365, 2.363, 19.671], [4.309, 6.003, 19.708], [1.298, 0.581, 20.323], [1.165, 4.254, 20.269], [1.237, 7.855, 20.31], [2.754, 9.66, 21.149], [2.518, 2.534, 21.442], [2.479, 5.968, 21.552], [5.325, 0.245, 21.392], [5.078, 4.103, 21.481], [5.175, 7.89, 21.464], [-0.152, 9.423, 23.093], [0.218, 2.312, 22.483], [0.148, 6.002, 22.485]]}}], "run_times": ["structure search with the learned potential PET-MAD, 2 runs (100 to 204 atoms): 379 to 1,187 s each on 16 vCPUs (AMD EPYC).", "r²SCAN relaxation in our DFT code, 2 runs (100 to 204 atoms): 421 to 552 s each on 16 vCPUs (AMD EPYC, Intel Xeon).", "r²SCAN single point in our DFT code (100 atoms): 202 s on 16 vCPUs (AMD EPYC).", "r²SCAN single point in our DFT code (204 atoms): 408 s on 16 vCPUs (Intel Xeon)."]}